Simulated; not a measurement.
{"formula": "V6Ga5", "space_group": "P6_3/mmc", "property": "magnetic moments under pressure", "method": {"name": "r²SCAN, from cells of slightly less and more volume with the shape and atoms relaxed, at 0 K", "program": "dft", "known_error": "In our tests of r²SCAN on three strongly magnetic metals, the net moment's fall with pressure was within 12% of the measured one in two of them, but three times too small in YFe₂, and in 29 crystals whose d ln m/d ln V was 1 or more, another meta-GGA found no magnetic order in half, and typically differed by a factor of two in the rest."}, "notes": ["The remaining notes are on the crystal's structure and ground state.", "r²SCAN can give a metal moments that are too large, or that the real one lacks, and can choose the wrong order."], "caution": "Some of these results are doubtful; see the notes after them.", "structure": {"cell": {"a": 8.443, "c": 5.105}, "sites": [["V", "6g", 0.5, 0, 0], ["V", "6h", 0.1565, 0.313, 0.25], ["Ga", "2a", 0, 0, 0], ["Ga", "2c", "1/3", "2/3", 0.25], ["Ga", "6h", 0.7964, 0.5928, 0.25]], "relaxed_in": "r²SCAN", "starting_structure": "a calculated one from the Materials Project"}, "values": {"log_moment_slope_with_log_volume": 7.19, "hydrostatic_bulk_modulus_GPa": 132}, "ground_state": {"method": "r²SCAN", "program": "dft", "energy_above_hull_meV_per_atom": 32, "magnetic_order": "ferrimagnetic", "kind_of_order_is_decided_in_this_method": false}, "notes_on_the_results": {"notes": ["With 2% less and more volume (steps of 0.02 in ln V), and the shape and atoms relaxed, in the same magnetic order, the pressure changes by +2.77 and −2.52 GPa, which is a bulk modulus of 132 GPa. Each 1% of volume changes a by 0.34% and c by 0.31%.", "The integral of the spin density's size, which is 0.46 μB per atom, changes by −15.33% when squeezed and by +13.41% when stretched, so d ln m/d ln V is 7.19. The net moment changes by −0.078 and +0.074 μB per formula unit.", "Its elastic constants didn't settle whether the structure is mechanically stable, and these results are for it with its symmetry kept.", "The remaining notes are on the crystal's structure and ground state.", "The magnetic order is undecided, since the lowest states are too close to rank with confidence.", "In its magnetic order, a distortion shifts atoms by up to 0.01 Å, which is averaged out in the structure that is given."]}, "run_times": {"this_property": ["r²SCAN relaxation in a fixed cell, 5 runs (22 atoms, 360 k-points, spin-polarised): from 3.0 min (4 steps) to 4.8 min (5 steps) on 16 vCPUs (AMD EPYC), summing to 19 min."]}}